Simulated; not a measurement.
{"formula": "VAsO2Cl", "space_group": "P2_1/m", "property": "Bader charges", "method": {"name": "r²SCAN+U (U = 1 eV on V), with Bader's analysis of the density", "program": "our DFT code", "known_error": "In our tests on over 100 crystals, our DFT code's and VASP's mean charges of an element differed by 0.01 e in the median, and by about 0.3 e at most, in perchlorates, where our DFT code's match a calculation with all the electrons."}, "notes": ["Sites are numbered by element in the order of the structure's list, and are given only where an element's atoms differ by 0.05 e or more.", "A Bader charge is not an oxidation state: in a salt it's usually smaller, and in an alloy it also counts how the atoms share the space.", "Our own script averages the atoms' charges, and gives any maximum of the density on a bond between two like atoms of a non-metal or metalloid to those atoms.", "The remaining notes are on the crystal's structure and ground state.", "In our tests on oxides, the gap in r²SCAN with a U missed measured ones by 0.5 eV on average, and was about as often too wide as too narrow.", "r²SCAN+U can choose the wrong magnetic order, or give one to a crystal that really has none."], "structure": {"cell": {"a": 5.912, "b": 3.748, "c": 7.212, "beta": 105.56}, "sites": [["V", "2e", 0.2066, 0.25, 0.4759], ["As", "2e", 0.1486, 0.25, 0.9072], ["O", "2e", 0.9519, 0.25, 0.0718], ["O", "2e", 0.9703, 0.25, 0.6574], ["Cl", "2e", 0.5469, 0.25, 0.3231]], "relaxed_in": "r²SCAN+U (U = 1 eV on V)", "starting_structure": "a calculated one from the Open Quantum Materials Database"}, "values": {"mean_charges_e": {"V": 1.51, "As": 1.79, "O": -1.27, "Cl": -0.75}, "charges_of_unlike_sites_e": {"O1": -1.22, "O2": -1.32}, "mean_basin_volumes_Å3": {"V": 11.1, "As": 15.3, "O": 12.6, "Cl": 25.3}}, "ground_state": {"method": "r²SCAN+U", "program": "our DFT code", "energy_above_hull_meV_per_atom": 193, "magnetic_order": "antiferromagnetic"}, "run_times": {"this_property": ["Our DFT code, r²SCAN+U single point with Bader charges (20 atoms, 120 k-points, spin-polarised): 40 s on 16 vCPUs (Intel Xeon)."]}}